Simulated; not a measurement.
{"formula": "SrIn", "space_group": "Fdd2", "property": "pair of antisites", "of": {"defect": "In and Sr on each other's sites", "charge": 0}, "method": {"name": "r²SCAN supercell, relaxed in a fixed cell", "program": "dft", "known_error": "It wasn't checked against measurement; in our tests larger cells changed it by up to 0.52 eV, and may change it by more where the two atoms aren't neighbours or leave their sites."}, "notes": ["Two nearby atoms of unlike elements, from among In and Sr, were exchanged in a supercell of 48 atoms that repeats every 10.1 Å, and all atoms were relaxed in the fixed cell.", "An element's sites are numbered in the order in which the structure lists them."], "caution": "The crystal's structure or ground state is in some doubt; see the notes after the results.", "values": {"energy_to_exchange_two_nearby_atoms_eV": 2.22}, "structure": {"cell": {"a": 10.087, "b": 25.97, "c": 8.411}, "sites": [["Sr", "16b", 0.101, 0.0701, 0], ["Sr", "16b", 0.1047, 0.3266, 0.7647], ["In", "16b", 0.1193, 0.2129, 0.962], ["In", "16b", 0.1247, 0.4648, 0.8014]], "relaxed_in": "r²SCAN", "starting_structure": "a calculated one from the Materials Project"}, "ground_state": {"method": "r²SCAN", "program": "dft", "energy_above_hull_meV_per_atom": 0, "magnetic_order": "none"}, "notes_on_the_results": {"notes": ["The cheapest pair that stays exchanged is In2–Sr2 (3.61 Å), whose exchange takes 2.22 eV.", "The mean distance to the atoms that were nearest to each site goes from 3.33 to 3.52 Å with Sr on In2's site (3 Sr and 3 In, which end at 3.42 to 3.76 Å) and from 3.47 to 3.37 Å with In on Sr2's site (6 In and 1 Sr, which end at 3.05 to 4.38 Å). Those atoms are each site's nearest before the swap, and needn't be so afterwards. The distances that shorten by 0.4 Å or more, to under 3.6 Å, are 2 In–In from 3.54 to 3.07 Å. In all, 2 In move by 1.0 to 1.4 Å.", "One In lies 7.4 Å away, about as far as the supercell reaches, yet its bond to one In, which is 6.1 Å from the defect, goes from 3.45 to 3.34 Å. So the distortion may be that of the defect and its copies together, and a lone one's may differ. A learned potential (PET-OMat) gave DFT its first guesses, and found no other low minimum by pushing the atoms around this pair, leaving aside any in which it goes back. Also relaxed: In1–Sr1 (3.47 Å), 0.03 eV higher; In1–Sr1 (3.73 Å), 0.03 eV higher; In2–Sr1 (3.53 Å), 0.24 eV higher; In1–Sr1 (3.70 Å), 0.25 eV higher; In2–Sr1 (3.36 Å), 0.27 eV higher; In1–Sr2 (3.39 Å), 0.31 eV higher; In1–Sr2 (3.56 Å), 0.34 eV higher; In2–Sr2 (3.51 Å), 0.40 eV higher. Part of that comparison is only on the relaxation's coarser k-points. In1–Sr1 (3.35 Å), In2–Sr2 (3.42 Å), In2–Sr1 (3.74 Å) and In2–Sr2 (3.43 Å) don't count, since on relaxing one of the two atoms goes back to its own site.", "The remaining notes are on the crystal's structure and ground state.", "The ground state's bands, in r²SCAN, touch or overlap only slightly, and that functional can close a real gap."]}, "run_times": {"this_property": ["The learned potential PET-OMat, relaxations of a supercell with an antisite pair (48 atoms, 13 defect positions): 66 s on 16 vCPUs (AMD EPYC).", "r²SCAN relaxation in a fixed cell, 14 runs (48 atoms, 3×3×3 k-mesh): from 2.2 min (4 steps) to 11 min (15 steps) on 16 vCPUs (Intel Xeon), summing to 74 min.", "r²SCAN single point, 4 runs: from 39 s (16 atoms, 288 k-points) to 7.3 min (48 atoms, 96 k-points) on 16 vCPUs (Intel Xeon), summing to 21 min.", "r²SCAN single point (16 atoms, 81 k-points): 42 s on 4 vCPUs (Intel Xeon).", "Together these used 26 vCPU-hours.", "Its runs, timed or not, include those on the perfect crystal."]}}